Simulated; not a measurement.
{"formula": "BaLaAl", "space_group": "Cmcm", "property": "Bader charges", "method": {"name": "r²SCAN, with Bader's analysis of the density", "program": "our DFT code", "known_error": "In our tests on over 100 crystals, our DFT code's and VASP's mean charges of an element differed by 0.01 e in the median, and by about 0.3 e at most, in perchlorates, where our DFT code's match a calculation with all the electrons."}, "notes": ["A Bader charge is not an oxidation state: in a salt it's usually smaller, and in an alloy it also counts how the atoms share the space.", "Our own script averages the atoms' charges, and gives any maximum of the density on a bond between two like atoms of a non-metal or metalloid to those atoms.", "Electrons between the atoms, as in an electride, count as an atom's unless the density has a maximum there."], "caution": "The crystal's structure or ground state is in some doubt; see the notes after the results.", "values": {"mean_charges_e": {"Ba": 0.45, "La": 0.81, "Al": -1.27}, "mean_basin_volumes_Å3": {"Ba": 54.8, "La": 37.7, "Al": 33.6}}, "structure": {"cell": {"a": 4.693, "b": 24.451, "c": 4.396}, "sites": [["Ba", "4c", 0, 0.1785, 0.25], ["La", "4c", 0, 0.4362, 0.25], ["Al", "4c", 0, 0.032, 0.25]], "relaxed_in": "r²SCAN", "starting_structure": "a calculated one from the Alexandria database"}, "ground_state": {"method": "r²SCAN", "program": "our DFT code", "energy_above_hull_meV_per_atom": null, "magnetic_order": "antiferromagnetic"}, "notes_on_the_results": {"notes": ["The remaining notes are on the crystal's structure and ground state.", "Only some starts reach its moments, and DFT often gives such a metal moments that the real one lacks, so this one's may not be real."]}, "run_times": {"this_property": ["Our DFT code, r²SCAN single point with Bader charges (12 atoms, 168 k-points, spin-polarised): 57 s on 16 vCPUs (Intel Xeon)."]}}